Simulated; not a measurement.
{"material": "amorphous SiO₂/largely crystalline HfO₂ with an oxide layer of 50% Ra and 50% Zr", "family": "dipole layers between amorphous silica and largely crystalline hafnia", "design": {"dopant": "Zr", "codopant": "Ra", "share": 50}, "added_cations_1e14_per_cm2": {"Ra": 3.63, "Zr": 3.63}, "method": "Learned potentials made this structure. NEP89 quenched the two films, and PET-MAD relaxed them, and then, with every mass set to 25 u, melted the middle of the stack at 5000 K, held it at 3200 K for 4.5 ps, cooled it to 1400 K in 9 ps and then to 100 K, and relaxed it. r²SCAN at 500 eV (PAW, Γ point, dipole correction) then relaxed it for up to 12 steps, towards 0.12 eV/Å. Atoms tagged 0 stayed where the potentials put them, and those tagged 2 moved as one body. The undoped stacks' and crystalline oxides' values were calculated beforehand in the DFT code, with the same PAW files. A threshold shift is the vacuum step of a blank, which is the same stack with a layer of HfO₂, less this stack's.", "check_against_measurements": "This method missed its check: for six elements, differences between mean shifts were 0.32 V off, where 0.25 was allowed and predicting no change gives 0.44. That supports a large change's direction, and not its size. The other quantities are unchecked. No measured shift was compared for Ra. No measured shift was compared for Zr.", "limits": "There is no silicon channel, gate metal or fixed charge, and the layer was put at the interface by hand. The potentials have no explicit long-range electrostatics. PET-MAD's energies favour large dipoles more than r²SCAN's do, so it probably exaggerates differences between layers. The slab's free faces can set its gap. The melt's height is fixed by an assumed volume for each oxide, which the added thickness mostly repeats.", "note": "This is one small glass. Its step scatters from glass to glass by 0.6 to 1.2 V, depending on the layer, so only the mean of many is a prediction. A state's shares are as the DFT code divides it among the atoms, and another division would give other shares.", "zero_of_the_shifts": "The blank only adds HfO₂ to HfO₂, which should shift nothing, yet its vacuum step lies 0.26 ± 0.05 V from that of the stack with no layer, for an unknown cause. So the zero of these shifts is unsure by about that much, and those from the blank were mostly more negative than the measured ones.", "threshold_shift_of_all_cells_V": {"mean": -0.737, "standard_error": 0.071, "cells": 128, "mean_from_the_stack_with_no_layer": -0.472}, "r2SCAN": {"vacuum_step_hafnia_less_silica_eV": -0.73, "slab_gap_eV": 4.162, "highest_filled_state_shares": {"Si": 0.0, "O": 0.92, "Hf": 0.03, "Ra": 0.04, "Zr": 0.01}, "lowest_empty_state_shares": {"Si": 0.05, "O": 0.51, "Hf": 0.02, "Ra": 0.11, "Zr": 0.3}, "threshold_shift_V": -0.896, "largest_force_left_eV_per_angstrom": 0.091, "dopants": {"Ra": {"effective_coordination_number": 5.43, "oxygen_bond_angstrom": 2.808, "share_of_its_oxygens_on_Si": 0.21, "share_of_its_oxygens_on_Hf": 0.68}, "Zr": {"effective_coordination_number": 4.27, "oxygen_bond_angstrom": 2.011, "share_of_its_oxygens_on_Si": 0.44, "share_of_its_oxygens_on_Hf": 0.31}}, "Si_O_Si_bridges": 44, "oxygens_on_one_Si": 8, "O_O_bonds": 0}, "structure_from_the_learned_potentials": {"cell_angstrom": [10.5, 10.5, 30.0], "elements": "Si Si O O Si O O Si O Si Si Si O O O O Si Si O O O O Si O O O O O Si O Si O O O O O Si O Si O Si O O O O O O O O O Si O Si Si Si Si O Si O O O O O Si Si O O O O O O Si O O O O O O Hf O O O O O Hf O O Hf O Hf O O Hf O O O Hf Hf O Hf Hf O O Hf O O O O Hf Hf O Hf Hf Hf O O O O Hf O O O O O O O Hf O Hf Hf O O Hf O O O O Hf Hf Hf O Hf O O O O O O Ra Zr O O O Zr O O Zr Ra O O Ra O Ra Zr", "tags": "10011110111001011101001010100101101010011100011111101000111000010011101011221221211222222111112112122221121222212121111222111111212221212121112211111111111111111111", "positions_angstrom": [[8.516, 5.712, 14.593], [10.06, 7.42, 6.452], [2.42, 7.739, 7.59], [3.034, 10.396, 11.484], [1.601, 0.283, 12.193], [0.683, 3.584, 9.523], [6.547, 4.714, 10.745], [6.4, 3.985, 6.998], [4.911, 0.645, 13.004], [5.349, 2.137, 13.617], [8.016, 1.164, 12.607], [7.18, 6.887, 6.146], [9.618, 8.591, 7.504], [1.661, 1.04, 13.58], [2.889, 2.609, 8.515], [1.011, 9.041, 9.769], [10.015, 4.08, 10.466], [7.805, 4.398, 9.764], [6.654, 5.325, 6.056], [0.117, 4.172, 11.966], [2.307, 5.9, 5.795], [6.117, 7.909, 5.415], [5.073, 4.507, 11.382], [0.992, 3.598, 6.989], [4.102, 4.141, 10.172], [8.722, 7.001, 5.586], [9.885, 7.591, 11.19], [6.251, 1.048, 8.562], [8.091, 9.01, 7.869], [5.502, 8.847, 14.812], [3.432, 8.661, 8.441], [9.421, 1.972, 12.882], [8.678, 3.116, 10.329], [0.709, 1.144, 8.436], [4.998, 3.418, 12.575], [4.889, 4.062, 7.568], [9.902, 3.496, 13.253], [2.571, 5.163, 8.269], [4.986, 8.916, 6.04], [2.032, 7.159, 11.483], [1.461, 0.069, 9.386], [0.86, 9.315, 12.406], [0.806, 8.001, 5.548], [0.138, 6.085, 7.213], [6.625, 2.439, 6.417], [9.272, 7.06, 14.079], [7.453, 1.057, 11.076], [0.38, 3.376, 14.517], [8.616, 4.451, 13.59], [9.118, 5.381, 9.961], [3.626, 7.309, 11.29], [2.778, 10.134, 8.433], [0.832, 8.233, 11.161], [1.266, 2.675, 8.323], [3.678, 4.028, 8.635], [6.469, 0.862, 6.938], [3.843, 7.872, 9.819], [4.533, 10.066, 11.896], [6.964, 6.1, 14.888], [7.447, 4.266, 8.198], [7.717, 10.283, 6.881], [4.834, 8.659, 7.646], [3.55, 8.438, 5.354], [6.766, 0.216, 9.884], [1.484, 5.181, 7.043], [7.299, 7.582, 7.631], [4.805, 2.276, 15.089], [7.799, 9.545, 9.386], [8.299, 10.153, 13.081], [5.354, 0.035, 6.013], [4.464, 6.006, 11.883], [2.321, 7.546, 5.976], [0.306, 9.848, 19.243], [8.234, 2.99, 18.806], [3.72, 4.338, 24.595], [6.165, 7.832, 24.643], [2.688, 2.77, 18.905], [6.485, 6.08, 22.831], [7.602, 0.832, 23.111], [2.8, 9.508, 18.767], [3.764, 6.077, 22.635], [5.481, 10.024, 10.608], [4.975, 5.512, 18.56], [9.019, 9.58, 22.634], [7.602, 4.331, 23.117], [8.973, 7.832, 24.592], [3.719, 0.833, 24.586], [2.354, 7.829, 23.113], [6.16, 0.828, 24.636], [8.969, 3.614, 17.019], [2.973, 0.816, 20.763], [9.021, 1.874, 16.13], [6.61, 8.094, 19.24], [6.874, 4.208, 17.111], [8.967, 0.834, 24.587], [2.428, 5.943, 19.012], [3.887, 5.991, 20.441], [10.267, 6.08, 24.22], [10.336, 7.806, 20.668], [2.354, 4.331, 23.117], [5.018, 9.578, 24.214], [6.484, 2.582, 22.829], [1.239, 9.581, 22.833], [6.526, 4.262, 19.325], [5.501, 2.467, 19.273], [6.164, 4.327, 24.646], [0.35, 2.044, 19.823], [9.012, 2.585, 22.635], [5.016, 6.079, 24.222], [2.35, 0.832, 23.115], [3.763, 2.588, 22.636], [1.275, 7.74, 19.144], [7.605, 7.83, 23.116], [1.163, 4.29, 19.368], [1.234, 6.08, 22.826], [8.241, 0.825, 20.951], [10.444, 6.078, 18.907], [6.252, 7.729, 17.294], [9.125, 2.626, 20.584], [8.971, 4.338, 24.592], [3.766, 9.578, 22.63], [1.233, 2.581, 22.825], [0.368, 3.739, 17.583], [7.832, 7.921, 20.989], [5.513, 9.855, 19.357], [10.278, 4.39, 20.787], [1.682, 0.852, 18.882], [2.581, 7.809, 20.879], [10.266, 9.579, 24.222], [9.131, 6.129, 20.478], [0.915, 7.828, 24.642], [0.91, 0.832, 24.644], [5.016, 2.58, 24.221], [5.111, 4.421, 20.843], [0.914, 4.328, 24.643], [7.592, 6.131, 19.115], [3.723, 7.831, 24.585], [9.194, 9.522, 20.481], [10.264, 2.581, 24.219], [3.939, 9.417, 20.439], [0.103, 9.896, 15.193], [3.936, 2.726, 20.485], [6.49, 9.579, 22.823], [9.013, 6.082, 22.634], [6.977, 1.985, 13.537], [7.785, 4.288, 20.993], [1.048, 0.905, 10.79], [1.612, 1.043, 16.869], [6.22, 1.144, 17.149], [5.769, 5.917, 16.739], [1.286, 7.737, 17.116], [9.234, 5.372, 15.994], [5.073, 7.62, 20.504], [5.514, 7.292, 13.859], [2.568, 4.295, 20.996], [4.284, 8.442, 12.355], [0.348, 1.258, 15.292], [1.915, 5.102, 15.904], [6.955, 7.488, 12.427], [8.152, 9.319, 18.802], [9.26, 8.322, 16.594], [4.347, 6.236, 15.339], [2.887, 9.346, 15.814], [8.671, 8.267, 12.587]]}, "structure_after_r2SCAN": {"cell_angstrom": [10.5, 10.5, 30.0], "elements": "Si Si O O Si O O Si O Si Si Si O O O O Si Si O O O O Si O O O O O Si O Si O O O O O Si O Si O Si O O O O O O O O O Si O Si Si Si Si O Si O O O O O Si Si O O O O O O Si O O O O O O Hf O O O O O Hf O O Hf O Hf O O Hf O O O Hf Hf O Hf Hf O O Hf O O O O Hf Hf O Hf Hf Hf O O O O Hf O O O O O O O Hf O Hf Hf O O Hf O O O O Hf Hf Hf O Hf O O O O O O Ra Zr O O O Zr O O Zr Ra O O Ra O Ra Zr", "tags": "10011110111001011101001010100101101010011100011111101000111000010011101011221221211222222111112112122221121222212121111222111111212221212121112211111111111111111111", "positions_angstrom": [[8.626, 5.735, 14.596], [10.06, 7.42, 6.452], [2.42, 7.739, 7.59], [3.021, 10.251, 11.536], [1.612, 0.29, 12.202], [0.682, 3.593, 9.508], [6.563, 4.786, 10.718], [6.4, 3.985, 6.998], [4.933, 0.75, 12.907], [5.417, 2.194, 13.591], [8.061, 1.214, 12.546], [7.18, 6.887, 6.146], [9.618, 8.591, 7.504], [1.733, 1.046, 13.574], [2.889, 2.609, 8.515], [0.999, 9.057, 9.756], [10.021, 4.113, 10.45], [7.817, 4.44, 9.754], [6.654, 5.325, 6.056], [0.142, 4.219, 11.932], [2.307, 5.9, 5.795], [6.117, 7.909, 5.415], [5.097, 4.553, 11.37], [0.992, 3.598, 6.989], [4.131, 4.152, 10.158], [8.722, 7.001, 5.586], [9.937, 7.531, 11.193], [6.251, 1.048, 8.562], [8.091, 9.01, 7.869], [5.675, 9.0, 14.83], [3.432, 8.661, 8.441], [9.467, 2.016, 12.762], [8.678, 3.157, 10.324], [0.709, 1.144, 8.436], [5.035, 3.483, 12.568], [4.889, 4.062, 7.568], [9.96, 3.503, 13.23], [2.571, 5.163, 8.269], [4.986, 8.916, 6.04], [2.096, 7.274, 11.572], [1.472, 0.078, 9.384], [0.731, 9.387, 12.353], [0.806, 8.001, 5.548], [0.138, 6.085, 7.213], [6.625, 2.439, 6.417], [9.406, 7.073, 14.087], [7.469, 1.093, 11.02], [0.442, 3.359, 14.479], [8.689, 4.474, 13.589], [9.141, 5.409, 9.902], [3.691, 7.37, 11.324], [2.778, 10.134, 8.433], [0.84, 8.255, 11.156], [1.266, 2.675, 8.323], [3.678, 4.028, 8.635], [6.469, 0.862, 6.938], [3.846, 7.886, 9.821], [4.563, 10.092, 11.899], [7.08, 6.135, 14.897], [7.447, 4.266, 8.198], [7.717, 10.283, 6.881], [4.834, 8.659, 7.646], [3.55, 8.438, 5.354], [6.77, 0.216, 9.88], [1.484, 5.181, 7.043], [7.299, 7.582, 7.631], [4.938, 2.298, 15.077], [7.798, 9.542, 9.377], [8.311, 10.207, 13.021], [5.354, 0.035, 6.013], [4.491, 6.038, 11.857], [2.321, 7.546, 5.976], [0.487, 9.774, 19.284], [8.436, 2.946, 18.794], [3.966, 4.248, 24.591], [6.411, 7.742, 24.638], [2.879, 2.665, 18.909], [6.731, 5.991, 22.826], [7.848, 0.743, 23.106], [2.966, 9.399, 18.768], [4.01, 5.987, 22.63], [5.469, 10.042, 10.576], [5.169, 5.487, 18.581], [9.264, 9.49, 22.629], [7.848, 4.242, 23.112], [9.218, 7.743, 24.587], [3.965, 0.743, 24.581], [2.599, 7.74, 23.108], [6.406, 0.738, 24.631], [9.135, 3.614, 17.019], [3.176, 0.725, 20.775], [9.133, 1.898, 16.112], [6.794, 8.003, 19.249], [7.035, 4.184, 17.107], [9.212, 0.745, 24.583], [2.611, 5.861, 18.977], [4.077, 5.908, 20.419], [10.512, 5.99, 24.215], [10.524, 7.711, 20.652], [2.599, 4.242, 23.112], [5.264, 9.488, 24.21], [6.73, 2.493, 22.824], [1.484, 9.491, 22.828], [6.711, 4.18, 19.317], [5.696, 2.387, 19.249], [6.41, 4.238, 24.642], [0.527, 1.989, 19.77], [9.258, 2.496, 22.63], [5.262, 5.989, 24.218], [2.596, 0.742, 23.11], [4.009, 2.498, 22.632], [1.455, 7.656, 19.142], [7.851, 7.74, 23.112], [1.36, 4.188, 19.329], [1.48, 5.99, 22.821], [8.457, 0.744, 20.967], [10.622, 5.979, 18.886], [6.516, 7.614, 17.288], [9.317, 2.548, 20.568], [9.216, 4.248, 24.588], [4.012, 9.488, 22.626], [1.479, 2.491, 22.821], [0.56, 3.687, 17.516], [8.029, 7.839, 20.99], [5.673, 9.744, 19.312], [10.486, 4.296, 20.766], [1.861, 0.761, 18.903], [2.778, 7.712, 20.88], [10.511, 9.49, 24.217], [9.336, 6.029, 20.467], [1.161, 7.738, 24.638], [1.155, 0.742, 24.639], [5.261, 2.491, 24.217], [5.307, 4.342, 20.829], [1.159, 4.238, 24.638], [7.788, 6.04, 19.147], [3.968, 7.741, 24.58], [9.378, 9.44, 20.476], [10.51, 2.491, 24.215], [4.127, 9.321, 20.425], [0.097, 9.956, 15.133], [4.144, 2.637, 20.462], [6.735, 9.489, 22.818], [9.258, 5.993, 22.629], [7.034, 2.051, 13.46], [7.986, 4.188, 20.994], [1.158, 0.948, 10.772], [1.72, 0.921, 16.921], [6.46, 1.068, 17.058], [5.889, 5.858, 16.73], [1.412, 7.698, 17.127], [9.372, 5.385, 15.984], [5.264, 7.538, 20.519], [5.653, 7.41, 13.93], [2.773, 4.215, 20.978], [4.418, 8.462, 12.38], [0.482, 1.27, 15.34], [1.859, 5.322, 15.868], [7.096, 7.552, 12.487], [8.31, 9.253, 18.819], [9.385, 8.281, 16.632], [4.454, 6.379, 15.358], [3.032, 9.302, 15.9], [8.815, 8.326, 12.63]]}, "run_times": ["melt and quench of 2 cells with the learned potential PET-MAD, 64 runs (164 atoms): 1,951 to 5,797 s each on 4 vCPUs (AMD EPYC, Intel Xeon).", "r²SCAN relaxation, 128 runs (164 atoms): 260 to 1,866 s each on 16 vCPUs (AMD EPYC, Intel Xeon).", "HSE06 single point, 4 runs (164 atoms): 632 to 1,075 s each on 16 vCPUs (AMD EPYC, Intel Xeon)."]}